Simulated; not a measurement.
{"material": "amorphous SiO₂/largely crystalline HfO₂ with an oxide layer of Ce, at 10.9×10¹⁴ cations/cm²", "family": "thinner and thicker dipole layers between amorphous silica and largely crystalline hafnia", "design": {"dopant": "Ce", "codopant": null, "share": 50, "cations": 12}, "added_cations_1e14_per_cm2": {"Ce": 10.88}, "method": "Learned potentials made this structure. NEP89 quenched the two films, and PET-MAD relaxed them, and then, with every mass set to 25 u, melted the middle of the stack at 5000 K, held it at 3200 K for 4.5 ps, cooled it to 1400 K in 9 ps and then to 100 K, and relaxed it. r²SCAN at 500 eV (PAW, Γ point, dipole correction) then relaxed it for up to 12 steps, towards 0.12 eV/Å. Atoms tagged 0 stayed where the potentials put them, and those tagged 2 moved as one body. The undoped stacks' and crystalline oxides' values were calculated beforehand in the DFT code, with the same PAW files. A threshold shift is the vacuum step of a blank, which is the same stack with a layer of HfO₂, less this stack's. The blank's layer has as many cations as this one. What HSE06 adds to the blank is taken from a blank with eight. No cell was tested for whether bonds still join the silica to the hafnia.", "check_against_measurements": "At this dose the method failed its check. With La, Al and Y, mean shifts from the blank were 0.37 V off, where predicting no shift gives 0.29, though the three came out in the measured order. From the stack with no layer, which wasn't the check's zero, they were 0.20 V off. The measured values were interpolated or scaled from other doses, and the other elements and quantities are unchecked at this one. No measured shift was compared for Ce.", "limits": "There is no silicon channel, gate metal or fixed charge, and the layer was put at the interface by hand. The potentials have no explicit long-range electrostatics. PET-MAD's energies favour large dipoles more than r²SCAN's do, so it probably exaggerates differences between layers. The slab's free faces can set its gap. The melt's height is fixed by an assumed volume for each oxide, which the added thickness mostly repeats.", "note": "This is one small glass. Its step scatters from glass to glass by 0.6 to 1.2 V, depending on the layer, so only the mean of many is a prediction. A state's shares are as the DFT code divides it among the atoms, and another division would give other shares.", "zero_of_the_shifts": "The blank only adds HfO₂ to HfO₂, which should shift nothing, yet its vacuum step lies 0.41 ± 0.05 V from that of the stack with no layer, for an unknown cause. So the zero of these shifts is unsure by about that much, and those from the blank were mostly more negative than the measured ones.", "threshold_shift_of_all_cells_V": {"mean": -0.742, "standard_error": 0.063, "cells": 125, "mean_from_the_stack_with_no_layer": -0.341}, "r2SCAN": {"vacuum_step_hafnia_less_silica_eV": -1.355, "slab_gap_eV": 1.249, "highest_filled_state_shares": {"O": 0.79, "Si": 0.01, "Hf": 0.0, "Ce": 0.2}, "lowest_empty_state_shares": {"O": 0.05, "Si": 0.0, "Hf": 0.0, "Ce": 0.95}, "threshold_shift_V": -0.423, "largest_force_left_eV_per_angstrom": 0.826, "dopants": {"Ce": {"effective_coordination_number": 5.56, "oxygen_bond_angstrom": 2.261, "share_of_its_oxygens_on_Si": 0.33, "share_of_its_oxygens_on_Hf": 0.48}}, "Si_O_Si_bridges": 42, "oxygens_on_one_Si": 12, "O_O_bonds": 0}, "structure_from_the_learned_potentials": {"cell_angstrom": [10.5, 10.5, 31.0], "elements": "O O O Si O O Si Si O O O O O O Si O O Si Si O O O Si O O Si Si Si Si O O O Si Si O O O O O O O O O Si O Si O O O O O O Si Si Si O Si O Si O Si O O Si O Si Si O O O O O O O Hf O O O Hf O O O Hf O O O O Hf Hf Hf O Hf Hf Hf O Hf Hf O Hf O Hf Hf O O O Hf Hf O O O O O Hf O O O Hf O O O Hf Hf O Hf O Hf Hf O O O O O O O O O Hf O O O O O O O Ce O O O O O Ce O Ce Ce O O O O O O Ce Ce O O O O O Ce Ce Ce Ce Ce O O O O O O O Ce", "tags": "001010111011001110000110000011110101011110001100110011000111111100001100212122211211121222112121112111212212211112122212222121111112221122221212111111111111111111111111111111111111", "positions_angstrom": [[1.993, 1.491, 8.866], [4.124, 2.274, 7.469], [2.492, 7.834, 11.985], [9.264, 4.665, 5.945], [8.806, 9.139, 10.197], [5.684, 2.677, 5.438], [4.925, 9.843, 9.578], [3.794, 4.321, 11.121], [7.969, 1.079, 9.996], [8.797, 4.752, 7.5], [5.323, 0.619, 12.711], [0.643, 5.79, 9.754], [2.145, 7.383, 7.929], [10.11, 0.345, 8.622], [7.396, 4.65, 11.099], [2.277, 8.558, 17.428], [3.238, 3.642, 9.744], [0.971, 0.713, 7.859], [4.201, 2.12, 5.863], [4.209, 0.537, 5.501], [8.827, 8.846, 5.954], [0.397, 9.515, 12.28], [8.683, 10.382, 9.17], [0.707, 1.694, 6.576], [6.186, 9.282, 5.934], [2.077, 8.446, 6.697], [9.853, 7.606, 6.264], [4.667, 9.713, 6.322], [4.427, 1.522, 11.694], [4.895, 7.821, 12.457], [6.355, 5.293, 12.108], [6.83, 4.482, 9.528], [0.854, 7.152, 8.894], [4.253, 1.325, 16.947], [7.365, 2.613, 7.568], [4.068, 5.909, 10.733], [4.688, 10.034, 7.911], [4.049, 8.512, 9.977], [8.691, 5.624, 10.905], [0.915, 8.344, 9.988], [0.022, 1.068, 13.791], [10.065, 7.369, 7.891], [2.804, 2.816, 5.29], [7.881, 3.848, 8.486], [4.416, 0.751, 10.229], [8.819, 2.28, 10.672], [1.689, 9.894, 7.301], [1.978, 3.761, 7.567], [4.152, 0.09, 15.919], [7.574, 7.951, 12.298], [3.549, 8.567, 6.021], [7.71, 10.076, 7.958], [3.93, 7.46, 11.216], [10.283, 5.55, 11.149], [2.926, 2.761, 8.436], [8.186, 3.61, 5.272], [1.425, 3.113, 6.182], [6.322, 9.52, 10.413], [9.899, 0.287, 12.538], [4.873, 4.814, 18.188], [7.652, 9.245, 11.371], [10.091, 1.508, 11.378], [2.933, 1.439, 12.386], [0.936, 8.178, 11.59], [9.304, 6.249, 5.528], [7.235, 2.443, 5.946], [7.643, 9.903, 6.347], [7.726, 0.898, 5.656], [9.135, 3.244, 9.41], [4.855, 3.1, 11.53], [0.268, 4.088, 5.611], [0.856, 7.983, 5.713], [8.108, 4.937, 25.676], [9.146, 10.199, 20.171], [1.563, 3.184, 25.3], [10.191, 2.62, 16.136], [8.105, 1.438, 25.671], [0.092, 10.186, 23.914], [9.478, 8.435, 24.201], [3.956, 1.478, 22.001], [6.525, 10.308, 19.994], [0.09, 3.187, 23.912], [5.203, 8.472, 20.292], [10.31, 8.531, 18.191], [5.396, 1.292, 18.115], [2.815, 10.192, 23.716], [3.943, 8.442, 22.054], [1.564, 10.186, 25.302], [1.564, 6.684, 25.296], [6.815, 6.685, 25.304], [6.36, 3.155, 20.042], [2.541, 3.182, 21.59], [4.23, 8.437, 24.198], [2.596, 10.172, 21.595], [2.858, 8.437, 25.668], [7.781, 10.206, 21.647], [7.776, 6.698, 21.619], [6.654, 8.445, 21.764], [6.811, 3.185, 25.3], [9.195, 1.448, 22.08], [7.75, 3.174, 21.598], [0.976, 6.867, 17.474], [0.415, 1.436, 25.728], [1.447, 4.967, 21.65], [2.858, 4.935, 25.666], [9.478, 1.436, 24.2], [10.467, 1.404, 20.413], [5.667, 8.439, 25.728], [5.34, 3.184, 23.91], [5.492, 8.48, 18.26], [1.183, 6.808, 19.765], [1.206, 3.045, 19.958], [5.214, 1.413, 20.309], [2.817, 6.687, 23.712], [9.345, 6.118, 17.563], [5.342, 6.687, 23.914], [4.225, 1.435, 24.2], [0.417, 4.938, 25.726], [3.963, 4.911, 21.998], [8.066, 10.186, 23.717], [6.813, 10.186, 25.3], [9.476, 4.936, 24.201], [8.108, 8.436, 25.674], [5.234, 4.959, 20.273], [0.417, 8.433, 25.727], [2.571, 6.698, 21.546], [10.447, 8.496, 20.355], [2.803, 4.442, 12.405], [1.432, 8.423, 21.771], [3.962, 10.168, 20.119], [6.661, 4.957, 21.792], [8.065, 6.686, 23.718], [0.092, 6.685, 23.906], [5.666, 4.935, 25.725], [2.838, 6.006, 16.823], [9.167, 4.924, 21.971], [4.229, 4.935, 24.196], [5.664, 1.435, 25.727], [2.811, 3.181, 23.713], [2.857, 1.437, 25.676], [1.477, 4.077, 14.727], [8.062, 3.189, 23.716], [9.067, 6.92, 20.075], [5.344, 10.187, 23.908], [6.106, 4.394, 16.285], [9.206, 8.452, 22.083], [2.771, 1.485, 17.698], [5.723, 8.513, 14.879], [6.64, 1.442, 21.869], [0.121, 4.177, 11.899], [4.266, 9.639, 13.862], [10.235, 1.123, 18.319], [4.455, 7.656, 16.665], [1.167, 10.332, 17.568], [8.332, 10.362, 12.423], [1.439, 1.401, 21.859], [0.59, 6.489, 15.53], [1.225, 10.194, 19.95], [6.513, 6.666, 19.913], [3.063, 8.045, 14.802], [1.297, 2.742, 13.002], [2.412, 5.975, 14.417], [4.352, 2.832, 16.268], [7.655, 4.976, 14.874], [0.158, 6.843, 12.107], [3.964, 6.733, 20.104], [7.954, 9.9, 17.296], [10.381, 4.884, 20.02], [7.892, 1.175, 18.078], [6.542, 6.724, 13.701], [7.87, 7.656, 18.022], [2.885, 3.844, 17.879], [0.915, 4.756, 17.934], [9.04, 2.959, 19.998], [7.645, 3.145, 17.033], [4.794, 5.766, 14.891], [6.614, 6.636, 16.733], [3.812, 3.226, 19.987], [7.888, 3.177, 11.643], [9.698, 4.377, 15.969]]}, "structure_after_r2SCAN": {"cell_angstrom": [10.5, 10.5, 31.0], "elements": "O O O Si O O Si Si O O O O O O Si O O Si Si O O O Si O O Si Si Si Si O O O Si Si O O O O O O O O O Si O Si O O O O O O Si Si Si O Si O Si O Si O O Si O Si Si O O O O O O O Hf O O O Hf O O O Hf O O O O Hf Hf Hf O Hf Hf Hf O Hf Hf O Hf O Hf Hf O O O Hf Hf O O O O O Hf O O O Hf O O O Hf Hf O Hf O Hf Hf O O O O O O O O O Hf O O O O O O O Ce O O O O O Ce O Ce Ce O O O O O O Ce Ce O O O O O Ce Ce Ce Ce Ce O O O O O O O Ce", "tags": "001010111011001110000110000011110101011110001100110011000111111100001100212122211211121222112121112111212212211112122212222121111112221122221212111111111111111111111111111111111111", "positions_angstrom": [[1.993, 1.491, 8.866], [4.124, 2.274, 7.469], [2.333, 7.826, 11.836], [9.264, 4.665, 5.945], [8.751, 9.179, 10.215], [5.684, 2.677, 5.438], [4.876, 9.941, 9.565], [3.686, 4.409, 11.085], [8.012, 1.1, 10.065], [8.797, 4.752, 7.5], [5.231, 0.767, 12.667], [0.627, 5.852, 9.847], [2.145, 7.383, 7.929], [10.11, 0.345, 8.622], [7.274, 4.765, 11.038], [1.722, 8.981, 16.868], [3.213, 3.668, 9.721], [0.971, 0.713, 7.859], [4.201, 2.12, 5.863], [4.209, 0.537, 5.501], [8.827, 8.846, 5.954], [0.416, 9.715, 12.087], [8.679, 10.414, 9.171], [0.707, 1.694, 6.576], [6.186, 9.282, 5.934], [2.077, 8.446, 6.697], [9.853, 7.606, 6.264], [4.667, 9.713, 6.322], [4.316, 1.658, 11.663], [4.714, 8.008, 12.294], [6.192, 5.494, 11.936], [6.785, 4.515, 9.459], [0.854, 7.152, 8.894], [3.763, 1.673, 16.472], [7.365, 2.613, 7.568], [3.926, 5.99, 10.63], [4.688, 10.034, 7.911], [3.937, 8.636, 9.901], [8.607, 5.692, 10.845], [0.848, 8.447, 9.857], [0.141, 0.756, 14.04], [10.065, 7.369, 7.891], [2.804, 2.816, 5.29], [7.881, 3.848, 8.486], [4.364, 0.865, 10.2], [8.731, 2.361, 10.782], [1.689, 9.894, 7.301], [1.978, 3.761, 7.567], [3.644, 0.395, 15.518], [7.47, 8.05, 12.274], [3.549, 8.567, 6.021], [7.71, 10.076, 7.958], [3.79, 7.54, 11.074], [10.171, 5.691, 11.199], [2.926, 2.761, 8.436], [8.186, 3.61, 5.272], [1.425, 3.113, 6.182], [6.258, 9.626, 10.416], [9.876, 0.328, 12.688], [4.368, 5.252, 17.617], [7.594, 9.351, 11.374], [9.959, 1.72, 11.71], [2.819, 1.488, 12.356], [0.817, 8.326, 11.446], [9.304, 6.249, 5.528], [7.235, 2.443, 5.946], [7.643, 9.903, 6.347], [7.726, 0.898, 5.656], [9.103, 3.268, 9.485], [4.751, 3.229, 11.565], [0.268, 4.088, 5.611], [0.856, 7.983, 5.713], [7.594, 5.422, 25.094], [8.63, 10.696, 19.508], [1.05, 3.67, 24.718], [9.774, 3.092, 14.639], [7.591, 1.923, 25.09], [-0.422, 10.671, 23.333], [8.964, 8.92, 23.62], [3.439, 1.958, 21.438], [6.045, 10.784, 19.449], [-0.424, 3.672, 23.331], [4.72, 8.959, 19.776], [9.766, 8.977, 17.586], [4.914, 1.721, 17.62], [2.301, 10.677, 23.135], [3.433, 8.906, 21.477], [1.05, 10.67, 24.72], [1.05, 7.169, 24.714], [6.301, 7.17, 24.722], [5.879, 3.642, 19.457], [2.032, 3.65, 21.002], [3.716, 8.922, 23.617], [2.078, 10.649, 21.007], [2.344, 8.922, 25.086], [7.318, 10.687, 21.072], [7.265, 7.152, 21.058], [6.172, 8.923, 21.21], [6.297, 3.67, 24.719], [8.71, 1.9, 21.476], [7.254, 3.65, 21.025], [0.423, 7.29, 16.948], [-0.099, 1.921, 25.146], [0.94, 5.445, 21.055], [2.344, 5.42, 25.085], [8.964, 1.92, 23.619], [9.995, 1.884, 19.786], [5.153, 8.924, 25.147], [4.826, 3.669, 23.329], [5.12, 8.94, 17.749], [0.663, 7.272, 19.166], [0.713, 3.509, 19.373], [4.708, 1.91, 19.781], [2.303, 7.172, 23.131], [8.856, 6.537, 17.039], [4.829, 7.172, 23.332], [3.712, 1.92, 23.619], [-0.097, 5.423, 25.144], [3.449, 5.412, 21.41], [7.552, 10.671, 23.136], [6.299, 10.671, 24.719], [8.962, 5.421, 23.619], [7.594, 8.92, 25.092], [4.719, 5.415, 19.722], [-0.097, 8.918, 25.145], [2.071, 7.172, 20.952], [9.955, 8.984, 19.758], [2.655, 4.548, 12.332], [0.93, 8.894, 21.168], [3.487, 10.648, 19.573], [6.142, 5.413, 21.243], [7.551, 7.171, 23.136], [-0.421, 7.17, 23.325], [5.152, 5.42, 25.144], [2.281, 6.412, 16.489], [8.652, 5.411, 21.39], [3.715, 5.42, 23.615], [5.15, 1.92, 25.145], [2.297, 3.666, 23.132], [2.343, 1.922, 25.095], [1.516, 4.337, 14.856], [7.548, 3.674, 23.135], [8.558, 7.411, 19.508], [4.83, 10.672, 23.326], [5.709, 4.577, 15.974], [8.723, 8.977, 21.481], [2.24, 1.904, 17.106], [5.29, 8.751, 14.728], [6.138, 1.926, 21.304], [0.029, 4.481, 12.194], [3.898, 9.878, 13.58], [9.745, 1.652, 17.603], [3.989, 7.848, 16.368], [0.605, 10.739, 16.831], [8.324, 10.391, 12.485], [0.924, 1.865, 21.261], [0.108, 6.734, 15.027], [0.715, 10.67, 19.325], [6.004, 7.111, 19.385], [2.682, 8.263, 14.486], [1.124, 2.858, 13.215], [2.076, 6.243, 13.989], [3.992, 3.118, 15.718], [7.309, 5.25, 14.552], [-0.048, 7.091, 12.038], [3.456, 7.229, 19.483], [7.509, 10.248, 16.67], [9.864, 5.342, 19.457], [7.38, 1.456, 17.597], [6.208, 6.969, 13.559], [7.387, 8.084, 17.511], [2.318, 4.248, 17.205], [0.314, 5.119, 17.368], [8.558, 3.435, 19.441], [7.424, 3.418, 16.584], [4.329, 5.972, 14.657], [6.196, 6.866, 16.344], [3.325, 3.678, 19.426], [7.734, 3.297, 11.65], [9.293, 4.814, 15.454]]}, "run_times": ["melt and quench of 2 cells with the learned potential PET-MAD, 64 runs (180 atoms): 2,544 to 5,465 s each on 4 vCPUs (AMD EPYC, Intel Xeon).", "r²SCAN relaxation, 127 runs (180 atoms): 558 to 12,392 s each on 16 vCPUs (AMD EPYC, Intel Xeon).", "HSE06 single point, 4 runs (180 atoms): 775 to 987 s each on 16 vCPUs (AMD EPYC, Intel Xeon)."]}